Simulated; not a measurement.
{"formula": "Tl2Ag2TeS4", "space_group": "C2/m", "property": "spin–orbit splittings at the band edges", "method": {"name": "r²SCAN with spin–orbit coupling", "program": "dft", "known_error": "In our tests on 11 semiconductors with no atom heavier than tellurium, r²SCAN's split-off energies were typically 5% under the measured ones (in Carrier and Wei, arXiv:cond-mat/0403409), while its gaps are usually too narrow, and its spin splittings have had only one test against measurement (Sakano et al., arXiv:1205.3005)."}, "notes": ["The bands, and so the gap, were made self-consistent with spin–orbit coupling, with no atom moved.", "The crystal has an inversion, which with time reversal keeps every level twofold, so no band's spins are split.", "Coordinates of k are in the reciprocal axes of the conventional cell.", "The remaining notes are on the crystal's structure and ground state.", "r²SCAN puts Cu's and Ag's filled d levels too high, so such a compound's gap is typically 0.6 to 1.1 eV too narrow, and can close."], "structure": {"cell": {"a": 15.36, "b": 4.037, "c": 7.594, "beta": 113.26}, "sites": [["Tl", "4i", 0.1431, 0, 0.5647], ["Ag", "4i", 0.3175, 0, 0.0356], ["Te", "2a", 0, 0, 0], ["S", "4i", 0.1916, 0, 0.1985], ["S", "4i", 0.495, 0, 0.2365]], "relaxed_in": "r²SCAN", "starting_structure": "a calculated one from the Alexandria database"}, "values": {"r²SCAN_gap_without_the_coupling_eV": 0.28, "r²SCAN_gap_with_the_coupling_eV": 0.24, "valence_top_at": "near k = (0.03, 0.08, −0.01)", "conduction_bottom_at": "zone-boundary point k = (0, 0, 0.5)", "valence_spin_splitting_meV": 0, "valence_spin_splitting_coefficient_α_eV_Å": 0, "conduction_spin_splitting_meV": 0, "conduction_spin_splitting_coefficient_α_eV_Å": 0}, "ground_state": {"method": "r²SCAN", "program": "dft", "energy_above_hull_meV_per_atom": 69, "magnetic_order": "none"}, "notes_on_the_results": {"notes": ["Without the coupling, neither edge is a threefold level that lies clear of the other bands, so no split-off energy is given."]}, "run_times": {"this_property": ["r²SCAN+SOC single point with band energies (9 atoms, 80 k-points, with a search for the band edges over many further k-points): 23 s on 16 vCPUs (Intel Xeon)."]}}